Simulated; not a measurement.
{"formula": "Ba5Re3O15Cl", "space_group": "P6_3cm", "property": "point defect", "of": {"defect": "interstitial H"}, "method": {"name": "r²SCAN supercell at one k-point, searched from several starting structures in PBEsol, corrected for its size, and set against HSE06's band edges", "program": "VASP 6.6.1, with our DFT code for the band edges and the permittivity, and pydefect 0.10.1 for the correction"}, "notes": ["Charges from +1 to −1 were calculated, in a supercell of 96 atoms whose images lie 11.0 Å apart. There, at one mean-value k-point, away from Γ, VASP relaxed twelve defect structures with PBEsol, and then, with r²SCAN, the best at each charge that the defect held. A relaxation stops, often at its first step in the second functional, once it is predicted to gain under 4 meV more in the first or 8 meV in the second, and that gain is counted. One that runs out of steps may have up to 50 meV left. The size correction (after Kumagai and Oba) uses a static permittivity of 10.9 to 12.0 by axis.", "The band edges are HSE06's, by our DFT code, 4.1 eV apart. Aligned by the mean electrostatic potential, HSE06's valence-band top lies 0.75 eV below r²SCAN's, and its conduction-band bottom 0.34 eV above r²SCAN's, whose gap is 3.01 eV with the supercell's settings. These values leave out spin–orbit coupling, which narrows the ground state's gap by 0.03 eV. Unless it is said below, a deep level stays put while those edges move, so its depth changes by that edge's shift.", "Only its likeliest places were calculated, so a lower one may have been missed. Only the nearest neighbours are listed, so longer bonds may be left out.", "The remaining notes are on the crystal's structure and ground state.", "The gap in r²SCAN is typically 20 to 30% too narrow, by our tests."], "caution": "Some of these results are doubtful; see the notes after them.", "structure": {"cell": {"a": 10.963, "c": 7.811}, "sites": [["Ba", "4b", "1/3", "2/3", 0], ["Ba", "6c", 0.2632, 0, 0.2396], ["Re", "6c", 0.3916, 0, 0.7946], ["O", "6c", 0.2965, 0, 0.6165], ["O", "12d", 0.1304, 0.5527, 0.2551], ["O", "12d", 0.1316, 0.3897, 0.9353], ["Cl", "2a", 0, 0, 0.4565]], "relaxed_in": "r²SCAN", "starting_structure": "a calculated one from the Materials Project"}, "values": {"stable_charges": null, "transition_levels": null, "formation_energy_with_fermi_level_at_valence_band_top_eV": null, "formation_energy_with_fermi_level_in_mid_gap_eV": null}, "ground_state": {"method": "r²SCAN", "program": "our DFT code", "energy_above_hull_meV_per_atom": 0, "magnetic_order": "none"}, "notes_on_the_results": {"notes": ["The defect's levels aren't settled, since at a charge of 0 and −1 a run didn't finish or didn't settle.", "The study goes on without counting those runs of the defect, so none of the numbers below is settled. As the Fermi level rises through the gap, the defect's charge goes from +1 to −1. (+1/−1) isn't settled: at a charge of 0, a state that holds its electron may be missing. Whatever that state's energy, the charges +1 and −1 cross 3.42 eV above the valence-band top and 0.68 eV below the conduction-band bottom, so the donor level is at least that deep. The charge of −1 may not be stable at all, since the state at a charge of 0 may lie lower.", "At a charge of +1, it has 1 O at 0.98 Å. At a charge of −1, it has 1 Re at 1.77 Å.", "Formation energy, not settled: 0.28 eV with the Fermi level in mid-gap (−1.77 eV at the valence-band top and 0.96 eV at the conduction-band bottom), under the conditions of growth that favour the defect most, with a chemical potential, counted from the element at 0 K, of −0.71 eV for H, in equilibrium with H₂ gas at 1000 K and 1 bar. Steam and other gaseous compounds are counted only as solids at 0 K, so in a crystal that hydrogen reduces easily the true energy is higher. Where the energy is below zero, the defect would form until it had moved the Fermi level. From H₂ gas at 1000 K and 1 bar, whatever else that would form, H⁺ costs −1.77 eV with the Fermi level at the valence-band top.", "At a charge of 0 and −1 at least one starting structure didn't settle, or rearranged the whole cell, and is left out. Not every starting structure settled in the search for a distortion that traps an electron at a charge of +1, so a lower state at a charge of 0 may have been missed.", "These further numbers aren't settled. By r²SCAN's own states, at +1, 0 and −1, (+1/0) lies 0.68 eV inside the conduction band. At a charge of 0 the search for a trapped electron found one that is bound by 2.04 eV, but without the electron that structure relaxes in PBEsol to 0.31 eV below the counted one at +1. The distortion that traps the electron costs 0.60 eV, so that its light would peak at 1.46 eV."], "on_the_method": {"known_error": "This sort of defect wasn't checked systematically, but donors' levels deeper than 0.1 eV were 0.4 eV from measured ones on average, and anion vacancies' 0.6 eV; formation energies were 0.5 eV off for Schottky and Frenkel pairs, nearly all in halides, and a like calculation of neutral oxygen vacancies was 0.8 eV off."}}, "run_times": {"this_property": ["Our DFT code, r²SCAN single point (48 atoms, 3×3×3 k-mesh): 29 s on 4 vCPUs (AMD EPYC 9R45).", "Our DFT code, HSE06 single point with band energies (48 atoms, 12 k-points, bands at 1 k-point): 3.5 min on 32 vCPUs (Intel Xeon).", "Our DFT code, r²SCAN single point with band energies (48 atoms, 36 k-points, bands at 4 k-points): 27 s on 16 vCPUs (Intel Xeon).", "Our DFT code, r²SCAN DFPT Γ-point phonons, permittivity and Born charges with their ground state (48 atoms, 3×3×3 k-mesh, further k-points of its own for the field's response): 11 s on one H100 GPU.", "pydefect, finite-size charge corrections, 17 runs: 2 to 4 s each on 4 vCPUs, summing to 45 s.", "Its runs, timed or not, include those on the perfect crystal, and any on an element, but not those behind its hull of competing phases."]}}